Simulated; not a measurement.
{"formula": "SrLaAsS", "space_group": "R3m", "property": "orbital make-up of the electronic states", "method": {"name": "r²SCAN+rVV10, with Löwdin's projections of the states", "program": "our DFT code", "known_error": "In our tests on 61 crystals, our DFT code and VASP agreed within 0.05 eV on a centre and 1 point on a share nine times in ten, but another choice of orbitals often changes a share by 10 to 60% of itself, and typically moves a centre by 0.1 eV, or by 0.3 for an early metal's d and 0.7 for a metal's p."}, "notes": ["Our DFT code projects the states on free atoms' orbitals, made orthogonal by Löwdin's method, and our own script averages over energy, so counts and shares are approximate.", "A shell's centre is the mean energy of the middle 80% of its filled states, over all its element's atoms, and its marks are the means around their 10% and 90% points. Its count includes its share of the bonds, so a formally empty shell has one too.", "Energies are from the valence-band top, and states are counted down to −12 eV, or −17 for La 5d, As 4s, As 4p and S 3p. A shell may have gaps between its marks, so its centre is a mean and needn't be a level. Weight in a distant band can pull a mark far out, and the centre too.", "The shares of the highest filled and the lowest empty state are means over any states that are degenerate with them. Those within 0.3 eV can differ, since a flatter band nearby can outweigh that state.", "The rest of the states lies in shells that aren't named, such as most elements' outer s, or in no orbital, as between the atoms. Most metals' empty p shells aren't projected on, so their neighbours' counts and shares take in part of that weight.", "The empty d shell of Sr is projected on for the shares, and not for the counts.", "The d shells of Sr and La are wide enough to take in part of the neighbours' states, so their weight in the filled states can be too high.", "The f shell of La is empty in the free atom, so its count is mixed in from other states, and its weight in the filled states depends much on the projection."], "caution": "The crystal's structure or ground state is in some doubt; see the notes after the results.", "values": {"filled_shells": {"La 5d": {"electrons_per_atom": 1.9, "centre_eV": null, "lower_mark_eV": null, "upper_mark_eV": -0.4}, "La 4f": {"electrons_per_atom": 0.2, "centre_eV": -1.02, "lower_mark_eV": -3.4, "upper_mark_eV": -0.3}, "As 4s": {"electrons_per_atom": 1.6, "centre_eV": -8.89, "lower_mark_eV": -9.1, "upper_mark_eV": -8.8}, "As 4p": {"electrons_per_atom": 4.3, "centre_eV": -0.81, "lower_mark_eV": -1.9, "upper_mark_eV": -0.3}, "S 3p": {"electrons_per_atom": 5.1, "centre_eV": -2.71, "lower_mark_eV": -3.2, "upper_mark_eV": -1.8}}, "shares_within_0.3_eV_of_the_valence_band_top_percent": {"As 4p": 62, "La 5d": 16, "S 3p": 8, "Sr 4d": 7, "La 4f": 5, "the rest": 2}, "shares_within_0.3_eV_of_the_conduction_band_bottom_percent": {"La 5d": 52, "Sr 4d": 37, "As 4p": 5, "La 4f": 2, "S 3p": 1, "the rest": 3}, "shares_of_the_highest_filled_state_percent": {"As 4p": 62, "S 3p": 14, "La 5d": 13, "La 4f": 8, "Sr 4d": 2, "the rest": 1}, "shares_of_the_lowest_empty_state_percent": {"La 5d": 53, "Sr 4d": 40, "As 4p": 3, "La 4f": 1, "the rest": 3}}, "structure": {"cell": {"a": 4.339, "c": 21.114}, "sites": [["Sr", "3a", 0, 0, 0], ["La", "3a", 0, 0, 0.4989], ["As", "3a", 0, 0, 0.7552], ["S", "3a", 0, 0, 0.2475]], "relaxed_in": "r²SCAN+rVV10", "starting_structure": "a calculated one from the Alexandria database"}, "ground_state": {"method": "r²SCAN+rVV10", "program": "our DFT code", "energy_above_hull_meV_per_atom": 75, "magnetic_order": "none"}, "notes_on_the_results": {"notes": ["Part of La 5d lies far down, among the s bands, which pull its lower mark down to −9.4 eV, and can pull its centre too, which comes out at −2.38 eV, so neither is given as a value.", "The remaining notes are on the crystal's structure and ground state.", "At its size, the gap in r²SCAN+rVV10 is typically 20 to 40% too narrow, by our tests, and can be under half the real one."]}, "run_times": {"this_property": ["Our DFT code, r²SCAN+rVV10 single point with density of states, 2 runs (4 atoms, 8×8×8 k-mesh, 15×15×15 k-mesh for the density of states): 19 s each on 16 vCPUs (AMD EPYC).", "Of these, the runs added for the analysis of the shells (methods run: r²SCAN+rVV10) used 5.1 vCPU-minutes.", "Of these, the runs added for the analysis of the band edges (methods run: r²SCAN+rVV10) used 5.1 vCPU-minutes.", "A calculation may also rest on runs that weren't added for it."]}}